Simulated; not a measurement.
{"formula": "KCeBr5", "space_group": "C2/c", "property": "spin–orbit splittings at the band edges", "method": {"name": "r²SCAN with spin–orbit coupling", "program": "dft", "known_error": "In our tests on 11 semiconductors with no atom heavier than tellurium, r²SCAN's split-off energies were typically 5% under the measured ones (in Carrier and Wei, arXiv:cond-mat/0403409), while its gaps are usually too narrow, and its spin splittings have had only one test against measurement (Sakano et al., arXiv:1205.3005)."}, "notes": ["The bands, and so the gap, were made self-consistent with spin–orbit coupling, with no atom moved.", "The crystal has an inversion, which with time reversal keeps every level twofold, so no band's spins are split.", "Coordinates of k are in the reciprocal axes of the conventional cell.", "The remaining notes are on the crystal's structure and ground state.", "r²SCAN leaves the 4f electron of trivalent Ce at the Fermi level, which can make an insulator a metal. A partly filled 4f shell has several states in r²SCAN, and a calculation can end in one that is up to 0.1 eV per atom above the lowest.", "The gap of a halide in r²SCAN+rVV10 is typically 25 to 35% too narrow, by our tests."], "caution": "The crystal's structure or ground state is in some doubt; see the notes after the results.", "values": {"r²SCAN_gap_without_the_coupling_eV": 1.2, "r²SCAN_gap_with_the_coupling_eV": 1.08, "valence_top_at": "zone-boundary point k = (0.5, 0.5, 0)", "conduction_bottom_at": "Γ", "valence_spin_splitting_meV": 0, "valence_spin_splitting_coefficient_α_eV_Å": 0, "conduction_spin_splitting_meV": 0, "conduction_spin_splitting_coefficient_α_eV_Å": 0}, "structure": {"cell": {"a": 12.278, "b": 7.61, "c": 11.552, "beta": 114.37}, "sites": [["K", "4e", 0, 0.4965, 0.25], ["Ce", "4a", 0, 0, 0], ["Br", "4e", 0, 0.0484, 0.25], ["Br", "8f", 0.1152, 0.3176, 1.0315], ["Br", "8f", 0.2101, 0.1712, 0.6242]], "relaxed_in": "r²SCAN+rVV10", "starting_structure": "a calculated one from the Alexandria database"}, "ground_state": {"method": "r²SCAN+rVV10", "program": "dft", "energy_above_hull_meV_per_atom": 59, "magnetic_order": "none"}, "notes_on_the_results": {"notes": ["Without the coupling, neither edge is a threefold level that lies clear of the other bands, so no split-off energy is given.", "The remaining notes are on the crystal's structure and ground state.", "The crystal's relaxation moved far from the starting structure.", "Its Ce comes out tetravalent, with no moment, which is doubtful in a compound without N, O, F or Cl: in our tests Ce was trivalent in all 30 such compounds that had a gap and a measured structure, though most of their formulas ask for that. So the real crystal, if it exists, may have moments on Ce, and then a narrower gap or none, whatever the method's usual error."]}, "run_times": {"this_property": ["r²SCAN single point, 2 runs (14 atoms): 27 s (24 k-points) and 33 s (75 k-points) on 4 vCPUs (Intel Xeon).", "r²SCAN single point with band energies (14 atoms, 24 k-points, bands at 61 k-points): 15 s on 16 vCPUs (Intel Xeon).", "r²SCAN single point with band energies (14 atoms, 24 k-points, bands at 19 k-points): 23 s on 4 vCPUs (Intel Xeon).", "r²SCAN+SOC single point with band energies (14 atoms, 24 k-points, with a search for the band edges over many further k-points): 20 s on 16 vCPUs (Intel Xeon).", "Together these used 15 vCPU-minutes."]}}